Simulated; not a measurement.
{"formula": "K3SbTe3", "space_group": "P2_13", "property": "spin–orbit splittings at the band edges", "method": {"name": "r²SCAN with spin–orbit coupling", "program": "dft", "known_error": "In our tests on 11 semiconductors with no atom heavier than tellurium, r²SCAN's split-off energies were typically 5% under the measured ones (in Carrier and Wei, arXiv:cond-mat/0403409), while its gaps are usually too narrow, and its spin splittings have had only one test against measurement (Sakano et al., arXiv:1205.3005)."}, "notes": ["The bands, and so the gap, were made self-consistent with spin–orbit coupling, with no atom moved.", "Coordinates of k are in the reciprocal axes of the conventional cell.", "The remaining notes are on the crystal's structure and ground state.", "The gap in r²SCAN+rVV10 is typically 20 to 30% too narrow, by our tests.", "With spin–orbit coupling a gap in r²SCAN+rVV10 is usually too narrow, so it needn't be nearer the real one than the gap without."], "caution": "The crystal's structure or ground state is in some doubt; see the notes after the results.", "values": {"r²SCAN_gap_without_the_coupling_eV": 1.99, "r²SCAN_gap_with_the_coupling_eV": 1.79, "valence_top_at": "near k = (0.08, 0.08, 0.08)", "conduction_bottom_at": "near k = (0.48, 0, 0)", "valence_spin_splitting_meV": 18, "conduction_spin_splitting_meV": 2, "conduction_spin_splitting_coefficient_α_eV_Å": 0.06}, "structure": {"cell": {"a": 10.304}, "sites": [["K", "4a", 0.0765, 0.0765, 0.0765], ["K", "4a", 0.3177, 0.3177, 0.3177], ["K", "4a", 0.826, 0.826, 0.826], ["Sb", "4a", 0.5319, 0.5319, 0.5319], ["Te", "12b", -0.0001, 0.2257, 0.3863]], "relaxed_in": "r²SCAN+rVV10", "starting_structure": "a measured one from the Crystallography Open Database"}, "ground_state": {"method": "r²SCAN+rVV10", "program": "dft", "energy_above_hull_meV_per_atom": 0, "magnetic_order": "none"}, "notes_on_the_results": {"notes": ["Without the coupling, neither edge is a threefold level that lies clear of the other bands, so no split-off energy is given.", "Spins at the valence edge: the band's two branches lie 18 meV apart. The edge lies 0.088 Å⁻¹ from Γ, where time reversal makes them meet, and 4.7 meV higher than the band there. At Γ the level is fourfold, or nearly, so no one Rashba coefficient describes it.", "Spins at the conduction edge: the band's two branches lie 1.6 meV apart. The edge lies 0.013 Å⁻¹ from X, where time reversal makes them meet, and under 1 meV lower than the band there. Near X they part by 2αk, with a linear coefficient α of 0.06 eV Å along [1 0 0] and next to nothing across it. The spins keep mostly to one axis, along [1 0 0]. Their component along it makes up 100% of their squared length, with each direction of k weighted by its splitting squared. The points that are equivalent to it, or nearly, have other axes, and over them all the share is 33%.", "The remaining notes are on the crystal's structure and ground state.", "The ground state's band edges weren't searched for again with spin–orbit coupling, so its gap with that may be too wide."]}, "run_times": {"this_property": ["r²SCAN single point (28 atoms, 3×3×3 k-mesh): 23 s on 4 vCPUs (AMD EPYC).", "r²SCAN single point (28 atoms, 54 k-points): 36 s on 16 vCPUs (AMD EPYC).", "r²SCAN single point with band energies, 3 runs (28 atoms, 3×3×3 k-mesh): from 61 s (bands at 19 k-points) to 2.4 min (bands at 20 k-points) on 16 vCPUs (Intel Xeon), summing to 5.2 min.", "r²SCAN+SOC single point with band energies (28 atoms, 3×3×3 k-mesh, with a search for the band edges): 79 min on 16 vCPUs (Intel Xeon).", "Together these used 23 vCPU-hours."]}}